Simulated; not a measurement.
{"formula": "AgTe3", "space_group": "Im-3m", "property": "phonon spectrum", "method": {"name": "harmonic phonons by finite displacements in r²SCAN+rVV10", "program": "The DFT code for the forces and phonopy 4.13 for the interpolation, with our own scripts for the force constants and sums", "known_error": "In our tests on crystals that r²SCAN makes metals without moments, the entropy at 298 K was typically 2% from the measured one and at worst 13% too low (13 crystals), the highest optical frequency at Γ, without any longitudinal shift, typically 4% and at worst 14% (14), and the zone's boundary wasn't tested."}, "notes": ["The force constants are from frozen waves at 3 distinct wavevectors, on a superlattice that is at least 10 Å across.", "The electrons are smeared by 0.15 eV, which weakens any anomaly that comes from the Fermi surface.", "The sums over the modes are given whether or not the crystal survives to each temperature, and leave out anharmonicity, thermal expansion and the electrons' part.", "The k-points can move a metal's low modes far: in our tests a denser mesh raised one by half in one metal, and made a large imaginary one real in another.", "An instability that the Fermi surface causes between the calculated wavevectors could be missed, as could a weak one to a uniform strain.", "The Debye temperature is that of a Debye spectrum with the same mean frequency, and can lie far from the usual one, which rests on the sound waves.", "The dispersion's lines are in the reciprocal axes of the conventional cell, and run from Γ up to the wave that doubles the primitive cell. A point with * is interpolated, which is least sure for the lowest branches, and can make a real mode imaginary.", "The values leave out spin–orbit coupling.", "The remaining notes are on the crystal's structure and ground state.", "The measured crystal that matches it was made under high pressure, and may be only metastable at normal pressure."], "values": {"has_imaginary_modes": false, "highest_frequency_cm-1": 135, "optical_frequencies_at_gamma_cm-1": [55, 55, 55, 97, 97, 97, 127, 127, 127], "frequencies_at_zone_boundary_cm-1": {"N": [37, 46, 47, 68, 70, 92, 95, 107, 118, 118, 125, 133], "H": [39, 39, 39, 41, 41, 41, 82, 82, 82, 130, 130, 130]}, "dispersion_cm-1": {"(ζ, 0, 0)": {"ζ = 0": [0, 0, 0, 55, 55, 55, 97, 97, 97, 127, 127, 127], "ζ = 1/4*": [14, 14, 46, 56, 56, 72, 94, 96, 96, 127, 129, 129], "ζ = 1/2*": [27, 27, 55, 55, 66, 70, 93, 93, 114, 115, 131, 131], "ζ = 3/4*": [36, 36, 47, 47, 52, 77, 79, 86, 86, 128, 131, 131], "ζ = 1": [39, 39, 39, 41, 41, 41, 82, 82, 82, 130, 130, 130]}, "(ζ, ζ, 0)": {"ζ = 0": [0, 0, 0, 55, 55, 55, 97, 97, 97, 127, 127, 127], "ζ = 1/8*": [11, 20, 33, 56, 60, 61, 93, 97, 98, 127, 128, 128], "ζ = 1/4*": [23, 34, 56, 56, 74, 75, 85, 96, 100, 126, 130, 131], "ζ = 3/8*": [35, 38, 54, 66, 71, 89, 95, 97, 109, 123, 130, 132], "ζ = 1/2": [37, 46, 47, 68, 70, 92, 95, 107, 118, 118, 125, 133]}, "(ζ, ζ, ζ)": {"ζ = 0": [0, 0, 0, 55, 55, 55, 97, 97, 97, 127, 127, 127], "ζ = 1/4*": [38, 38, 60, 76, 76, 80, 84, 84, 107, 125, 132, 132], "ζ = 1/2*": [44, 44, 68, 68, 68, 110, 110, 110, 113, 129, 129, 129], "ζ = 3/4*": [46, 46, 60, 72, 75, 75, 83, 83, 101, 129, 129, 133], "ζ = 1": [39, 39, 39, 41, 41, 41, 82, 82, 82, 130, 130, 130]}}, "density_of_states": {"bin_width_cm-1": 10, "percent_of_modes": [0, 1, 2, 6, 11, 7, 12, 9, 8, 10, 6, 6, 10, 13]}, "mean_frequency_cm-1": 85, "mean_frequency_by_element_cm-1": {"Ag": 62, "Te": 93}, "debye_temperature_of_the_mean_frequency_K": 164, "widest_gap_cm-1": 0, "zero_point_energy_meV_per_atom": 15.9, "vibrational_free_energy_meV_per_atom": {"50 K": 14, "100 K": 5, "200 K": -29, "298 K": -75, "600 K": -260, "1000 K": -565}, "vibrational_entropy_J_per_K_mol_atoms": {"50 K": 10.5, "100 K": 23.7, "200 K": 39.8, "298 K": 49.5, "600 K": 66.8, "1000 K": 79.5}, "isochoric_heat_capacity_J_per_K_mol_atoms": {"50 K": 15.5, "100 K": 21.8, "200 K": 24.1, "298 K": 24.5, "600 K": 24.8, "1000 K": 24.9}, "isochoric_specific_heat_at_298_K_J_per_g_K": 0.2, "mean_on_site_force_constant_N_per_m": {"Ag": 26, "Te": 73}, "rms_displacement_along_one_axis_at_298_K_Å": {"Ag": 0.159, "Te": 0.119}, "rms_displacement_along_one_axis_at_0_K_Å": {"Ag": 0.053, "Te": 0.042}}, "structure": {"cell": {"a": 6.074}, "sites": [["Ag", "2a", 0, 0, 0], ["Te", "6b", 0, 0.5, 0.5]], "relaxed_in": "r²SCAN+rVV10", "starting_structure": "a measured one from the Crystallography Open Database"}, "ground_state": {"method": "r²SCAN+rVV10", "program": "dft", "energy_above_hull_meV_per_atom": 11, "magnetic_order": "none"}, "notes_on_the_results": {"notes": ["The zone's boundary is listed only where a wave doubles the cell. The softest mode there has 100% of its kinetic energy on Te. Te moves furthest.", "The spectrum has no gap wider than 6 cm⁻¹.", "The remaining notes are on the crystal's structure and ground state.", "The crystal's relaxation began in space group R3m with 4 atoms in the primitive cell, and ended within 0.03 Å of the higher symmetry of space group Im-3m."]}, "run_times": {"this_property": ["r²SCAN+rVV10 single point (4 atoms, 12×12×12 k-mesh): 11 s on 4 vCPUs (AMD EPYC).", "r²SCAN+rVV10 single point, 5 runs: from 17 s (4 atoms, 12×12×12 k-mesh) to 73 s (8 atoms, 864 k-points) on 16 vCPUs, summing to 3.7 min.", "phonopy, phonon spectrum and thermal properties from given force constants (4 atoms): 2 s on 4 vCPUs (Intel Xeon).", "phonopy, phonon density of states from given force constants (4 atoms): 2 s on 4 vCPUs (Intel Xeon).", "phonopy, phonon dispersion from given force constants (4 atoms): 1 s on 4 vCPUs (Intel Xeon).", "Together these used 60 vCPU-minutes."]}}